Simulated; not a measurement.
{"property": "capture of carriers at a defect's level", "host": "quartz-type GeO₂", "formula": "GeO2", "space_group": "P3_121", "defect": "Mg on a site of Ge", "symbol": "Mg_Ge", "level": "(+1/0)", "series": ["Capture at the levels of Mg_Ge in quartz-type GeO₂", "Capture at the (+1/0) level of Mg_Ge in quartz-type GeO₂, alone and with a neighbouring defect", "Capture at the (+1/0) level of defects on a site of Ge in quartz-type GeO₂", "Capture at the (+1/0) level of Mg on a cation's site, in several hosts"], "method": "Every value is calculated by DFT, and not measured, in our plane-wave PAW DFT code. Each is under its method's name: the screened hybrid HSE06; DD-r²SCAN, which is r²SCAN with a share of 1/ε∞ = 0.339 of unscreened exact exchange; the middle-range hybrid HISS; or plain r²SCAN, whose gap is too narrow. The cell has 126 sites, on r²SCAN's lattice, with one mean-value k-point and smooth cutoffs centred on 510 eV (HSE06 and HISS) and 540 eV (DD-r²SCAN and r²SCAN). Each charge's start came from a search of many sites, shapes and spins in r²SCAN and HSE06, on an earlier build. HSE06 relaxed those starts. To find two states that a downhill path joins, one charge's structure is then given the other charge and relaxed. Each method relaxed both states at those spins, and followed each along the line through the minima, with closed shells kept unpolarised. Lower electronic states were searched for at both minima's structures, and not at the other points. The points take a looser SCF tolerance than the default, which moved a test's energy by under 0.2 meV. Where the carrier leaves its orbital on the defect, the difference of the two curves is extended as a straight line. Levels have Kumagai and Oba's correction (Phys. Rev. B 89, 195205), and count from that method's own band edges. The ions beyond the cell are added, as a second vibration that a point charge displaces, to the relaxation energies, Huang–Rhys factors, light, barriers and cross-sections. Cross-sections follow Alkauskas, Yan and Van de Walle (Phys. Rev. B 90, 075202), on each method's anharmonic curves. All take HSE06's electron–phonon coupling with the bands within 26 meV of the edge, uncorrected for the cell's charge, and a point charge's Sommerfeld factor at HSE06's harmonic mean mass. That analysis is by our own code. There is no spin–orbit coupling, dispersion term, vibrational entropy or narrowing of the gap by vibrations.", "lab_check": {"result": "This kind missed most of the marks that were set before it was compared with measurements. Only its levels passed. The figures are HSE06's, mostly for Si, Ge and GaN, and no gate oxide or silicon nitride was checked.", "levels": "Passed in HSE06 and DD-r²SCAN, and missed in the other two. 55 of 57 were found, and missed by 0.13 eV on average (10% of the gap), and by up to 0.67. DD-r²SCAN's missed by 0.13, HISS's by 0.18 and r²SCAN's by 0.28. Differences within a host missed by 0.14 eV, which is 90% of their mean size, though those over 0.2 eV had the right sign in 93% of pairs. The only three in oxides (Ga₂O₃ and ZnO) were all about 0.4 eV too shallow (34 to 71% of their depth). HSE06's gaps of GaN and AlN are 8% too narrow, and the other hybrids' 5 to 16% too wide. Oxides' gaps may be further off.", "relaxation_energies": "Missed. 20 were too large by 0.17 eV on average (53% of the measured mean), as an offset and not a factor, and the other hybrids' were larger still. In GaN about 0.07 eV of that comes from how the measured ones are defined. Changes within a host were good to 28%, and those over 0.1 eV had the right sign in 96% of pairs. Ten phonon energies were 37% too low, largely as they leave out the ions beyond the cell.", "light": "Missed. All 16 energies were too low, by 0.45 eV on average (17%; DD-r²SCAN's missed by 12% and HISS's by 11%) and by up to 1.3 in ZnO, though changes over 0.2 eV within a host all had the right sign. Ten widths in GaN were within 11% on average, but their order was unreliable.", "cross_sections": "Missed badly. 30 of 44 got a value. The 16 that release under three times their relaxation energy were off by a median factor of 10, and by up to 10⁵. The other 14 were off by a median factor of about 6,000, and by up to 10¹⁰ or more, nearly all too low, as were all 7 at attractive centres.", "barriers": "Missed. The cross-sections' own had a value for only 11, which missed by 0.02 eV on average, or as much as their size. Of the 16 classical barriers on the curves, 8 were under 0.1 eV, and the rest were 0.12 to 2.3 eV. So a high barrier or a small cross-section here doesn't show that the real capture is slow."}, "known_error": "A random sample, of 69 levels of 25 defects, was repeated in HSE06 in a cell about twice as large, at one k-point. In gaps over 2 eV the levels moved by 0.3% of the gap on average, the relaxation energies by 1.5% of their mean and the barriers by 5% of theirs. In narrower gaps those were 1.3%, 7% and 27%, the last mostly in a few cases. Cross-sections typically moved under twofold, but at worst by over 10⁵ (in Ge). By the later, fuller set of those repeats, about one in nine distances between the minima, and one in seven Huang–Rhys factors, moved by 10% or more. Searching 26 crossings in all coordinates changed their barriers by about 20% of their mean, and lowered 5 by over 0.1 eV. In a small cell, VASP's HSE06 repeated 172 sums of the two relaxation energies to 0.3% of their mean in the wider gaps, and to 0.5% in the narrower. In one more it ended in another electronic state, and was 55% higher. A barrier that rests on an extended curve is rough. Searching 61 defects again, with three times the random moves, found a lower state at 7 of their 183 stable charges (4%).", "definitions": "Q is the mass-weighted distance along the straight line from the higher charge's minimum (x = 0) to the lower's (x = 1). A charge's relaxation energy is its energy at the other's structure above its own minimum. Its phonon energy is from the cell's curvature along Q about that minimum, and its Huang–Rhys factor counts the phonons in its relaxation. A barrier on the curves is the least classical energy at which the two states meet, with the carrier at its band's edge. Tunnelling or a crossing off the line can make a real activation energy far lower, and a repulsive centre's field adds to it. Marcus's is (released − λ)²/4λ, for the mean relaxation energy λ, where the two are within twofold. A capture is inverted if it releases more than the final charge's relaxation energy. Light's energies are vertical ones, between the level and that band's edge. They're given where they lie in the gap and both charges keep the carrier on the defect, and don't show that it glows. A width is at half height, for a Gaussian. It takes one vibration along the line for all those in the cell, and so is narrower than they would give wherever soft and stiff ones both take part. A cross-section is for direct capture by many phonons alone, into one final structure, and is the coefficient over √(3kT/m), with the density-of-states mass. It leaves out capture through excited or hydrogen-like states, other vibrations, Auger capture and light, so a real one can be far larger. The carrier is taken to be in its band, though many oxides trap holes by themselves. A host's atom between the sites, with an empty site beside it, has sometimes just swung aside by about 1 Å, with its bonds whole. A small v is a vacancy.", "notes_with_values_in_HSE06_unless_they_name_another_method": ["Some of these results are doubtful; see the notes after them."], "band_gap_eV": {"HSE06": 5.58, "DD-r²SCAN": 7.82, "HISS": 6.91, "r²SCAN": 4.22}, "level_above_valence_band_eV": {"HSE06": 1.61, "DD-r²SCAN": 2.94, "HISS": 2.31, "r²SCAN": 0.79}, "distance_between_the_minima_u½Å": {"HSE06": 3.05, "DD-r²SCAN": 2.87, "HISS": 2.86, "r²SCAN": 2.79}, "longest_move_of_an_atom_Å": {"HSE06": 0.29, "DD-r²SCAN": 0.29, "HISS": 0.29, "r²SCAN": 0.26}, "part_of_each_relaxation_energy_from_ions_beyond_the_cell_eV": 0.29, "states": [{"charge": 1, "net_spin_μB": 1, "structure_in_HSE06": "One O lies between the sites, with 2 Ge at 1.70 to 1.75 Å. One O lies between the sites, with 2 Ge at 1.77 to 1.82 Å and 1 Mg at 2.23 Å. One O lies between the sites, with 1 O at 1.43 Å, 1 Ge at 1.83 Å and 1 Mg at 2.14 Å. One Mg lies between the sites, with 5 O at 1.86 to 2.23 Å. A 4-fold site of Ge is empty, 5.86 Å from the O, 2.87 Å from the O and 1.29 Å from the O. A 2-fold site of O is empty, 4.16 Å from the O, 1.21 Å from the O and 1.53 Å from the O. A 2-fold site of O is empty, 1.13 Å from the O, 3.82 Å from the O and 6.36 Å from the O. A 2-fold site of O is empty, 1.73 Å from the O, 1.69 Å from the O and 3.89 Å from the O.", "relaxation_energy_eV": {"HSE06": 1.1, "DD-r²SCAN": 1.45, "HISS": 1.45, "r²SCAN": 0.72}, "phonon_energy_meV": {"HSE06": 30, "DD-r²SCAN": 33, "HISS": 33, "r²SCAN": 23}, "Huang_Rhys_factor": {"HSE06": 30.0, "DD-r²SCAN": 38.0, "HISS": 38.0, "r²SCAN": 21.0}}, {"charge": 0, "net_spin_μB": 0, "structure_in_HSE06": "One O lies between the sites, with 2 Ge at 1.75 to 1.79 Å. One O lies between the sites, with 1 O at 1.43 Å, 1 Ge at 1.82 Å and 1 Mg at 2.12 Å. One Mg lies between the sites, with 4 O at 1.87 to 2.22 Å. A 4-fold site of Ge is empty, 2.96 Å from the O, 1.34 Å from the O and 1.18 Å from the Mg. A 2-fold site of O is empty, 1.30 Å from the O, 1.52 Å from the O and 1.54 Å from the Mg. A 2-fold site of O is empty, 1.58 Å from the O, 3.85 Å from the O and 4.13 Å from the Mg.", "relaxation_energy_eV": {"HSE06": 1.46, "DD-r²SCAN": 1.56, "HISS": 1.56, "r²SCAN": 0.86}, "phonon_energy_meV": {"HSE06": 34, "DD-r²SCAN": 38, "HISS": 38, "r²SCAN": 24}, "Huang_Rhys_factor": {"HSE06": 38.0, "DD-r²SCAN": 37.0, "HISS": 36.0, "r²SCAN": 26.0}}], "electron_capture": {"reaction": "Mg_Ge(+1) + e⁻ → Mg_Ge(0)", "centre": "attractive", "energy_released_eV": {"HSE06": 3.97, "DD-r²SCAN": 4.89, "HISS": 4.61, "r²SCAN": 3.43}, "Marcus's_barrier_eV": {"HSE06": 1.41, "DD-r²SCAN": 1.89, "HISS": 1.59, "r²SCAN": 2.22}, "emitted_light_eV": {"HSE06": 2.51, "DD-r²SCAN": 3.33, "HISS": 3.04, "r²SCAN": 2.57}, "its_width_at_0_K_eV": {"HSE06": 0.59, "DD-r²SCAN": 0.62, "HISS": 0.62, "r²SCAN": 0.48}, "absorbed_light_that_frees_the_carrier_eV": {"HSE06": 5.08, "DD-r²SCAN": 6.34, "HISS": 6.06, "r²SCAN": 4.14}, "doubts_on_the_cross_section": "The coupling along the line is very weak, as it is where symmetry forbids it, so other vibrations, or a band just past the edge, may carry the capture. An attractive centre often captures much faster through its hydrogen-like states.", "direct_multiphonon_cross_section_at_300_K_cm²": {"HSE06": "under 1e-24", "DD-r²SCAN": "under 1e-24", "HISS": "under 1e-24", "r²SCAN": "under 1e-24"}, "in_HSE06": {"coupling_eV_per_u½Å": 0.001, "coupling_taken_at": "Mg_Ge(0)", "Sommerfeld_factor_at_300_K": 18.0}}, "hole_capture": {"reaction": "Mg_Ge(0) + h⁺ → Mg_Ge(+1)", "centre": "neutral", "energy_released_eV": {"HSE06": 1.61, "DD-r²SCAN": 2.94, "HISS": 2.31, "r²SCAN": 0.79}, "barrier_rests_on_an_extended_curve_in": "DD-r²SCAN, HISS and r²SCAN", "barrier_on_the_curves_eV": {"r²SCAN": 0.0}, "Marcus's_barrier_eV": {"HSE06": 0.02, "DD-r²SCAN": 0.34, "HISS": 0.11, "r²SCAN": 0.0}, "emitted_light_eV": {"HSE06": 0.51, "DD-r²SCAN": 1.48, "HISS": 0.86, "r²SCAN": 0.07}, "its_width_at_0_K_eV": {"DD-r²SCAN": 0.6, "HISS": 0.59}, "absorbed_light_that_frees_the_carrier_eV": {"HSE06": 3.07, "DD-r²SCAN": 4.5, "HISS": 3.87, "r²SCAN": 1.65}, "direct_multiphonon_cross_section_at_300_K_cm²": {"HSE06": 2.1e-16, "DD-r²SCAN": 9.2e-20, "HISS": 5.4e-17, "r²SCAN": 2.4e-15}, "its_range_among_the_hybrids_in_decades": 3.4, "in_HSE06": {"coupling_eV_per_u½Å": 0.006, "coupling_taken_at": "Mg_Ge(+1)", "Sommerfeld_factor_at_300_K": 1.0, "coefficient_at_300_K_cm³_per_s": 7.7e-10, "cross_section_cm²": {"150 K": 2.3e-16, "450 K": 2.3e-16}, "its_activation_energy_near_300_K_eV": 0.0}}, "agreement_between_methods": {"the_level_lies": {"in the gap's lower half": "HSE06, DD-r²SCAN, HISS and r²SCAN"}, "the_lower_barrier_on_the_curves_is": {"the hole's": "HSE06, DD-r²SCAN, HISS and r²SCAN"}, "the_electron's_capture_is": {"inverted": "HSE06, DD-r²SCAN, HISS and r²SCAN"}, "the_hole's_capture_is": {"inverted": "HSE06, DD-r²SCAN, HISS and r²SCAN"}, "range_of_λ_among_the_hybrids_as_percent_of_its_mean": 16}, "atoms_in_HSE06": {"orbital_that_takes_the_carrier": "By Löwdin's projections at x = 0.5 and one k-point, which can make like atoms differ, it has 79% on O6 (mostly p) and 8% on O9 (mostly p), and 2% on the half of the atoms that is furthest from the defect.", "bonds_and_near_distances_that_change_most_Å_from_+1_to_0": ["O3–Mg1 2.226 → 2.558", "O6–Mg1 2.029 → 1.873", "Ge4–O6 1.815 → 1.685", "O7–Mg1 2.102 → 2.219", "Ge4–O8 1.717 → 1.762", "Ge4–O10 1.719 → 1.763"], "columns": "atom | place at x = 0, in Å from the defect's middle | move to x = 1, in Å | moments at x = 0 and 1, in μB | Bader charges likewise", "nearest_atoms": ["O1 | 1.28 -2.12 0.67 | -0.05 0.01 0.04 | 0.01 0.00 | -0.73 -0.72", "Mg1 | 1.15 -1.35 -1.32 | 0.23 -0.17 0.00 | 0.01 0.00 | 1.76 1.76", "O2 | -1.53 2.52 0.58 | 0.01 0.14 -0.10 | 0.00 0.00 | -1.33 -1.33", "O3 | -0.07 -0.01 -0.04 | -0.07 0.04 0.06 | 0.00 0.00 | -1.36 -1.34", "O4 | 0.88 -3.48 0.87 | -0.03 0.00 0.05 | 0.00 0.00 | -0.60 -0.61", "Ge1 | -0.87 1.52 -0.62 | 0.00 0.03 0.00 | 0.00 0.00 | 2.61 2.61", "Ge2 | 0.12 -0.94 1.45 | -0.04 0.01 0.01 | 0.00 0.00 | 2.56 2.56", "Ge3 | -2.64 3.59 1.40 | -0.01 0.04 -0.02 | 0.00 0.00 | 2.63 2.63", "O5 | 0.55 -2.90 -2.17 | -0.01 -0.06 0.01 | 0.01 0.00 | -1.38 -1.38", "O6 | 3.13 -1.79 -1.35 | 0.09 -0.07 0.12 | 0.85 0.00 | -0.76 -1.39", "O7 | 0.76 -0.02 -2.90 | 0.04 -0.04 0.01 | 0.00 0.00 | -1.37 -1.36", "Ge4 | 3.99 -2.86 -2.53 | -0.04 0.10 0.09 | 0.02 0.00 | 2.57 2.55", "O8 | 3.24 -4.34 -2.97 | 0.05 0.02 0.03 | 0.00 0.00 | -1.28 -1.29", "O9 | 3.77 -1.77 -3.86 | 0.08 -0.12 -0.12 | 0.07 0.00 | -1.27 -1.31", "O10 | 5.56 -3.13 -1.87 | 0.07 0.03 -0.10 | 0.00 0.00 | -1.29 -1.29"]}, "curves_in_HSE06": {"columns": "x | Q in u½Å | the cell's energy in eV above its own minimum, of Mg_Ge(+1) | of Mg_Ge(0). Brackets mark a point that the curve leaves out, as one charge's electrons are changing their state there or before it, and a dash one that wasn't obtained.", "points": ["-1.51 | -4.61 | 2.632 | 6.826", "-0.76 | -2.32 | 0.611 | 3.432", "0.00 | 0.00 | 0.000 | 1.167", "0.25 | 0.76 | 0.063 | 0.671", "0.50 | 1.52 | 0.246 | 0.306", "0.75 | 2.28 | 0.512 | 0.078", "1.00 | 3.05 | 0.808 | 0.000", "1.34 | 4.07 | 1.240 | 0.150", "1.67 | 5.09 | (1.789) | 0.611", "2.00 | 6.10 | – | 1.410", "2.34 | 7.14 | – | 2.609"]}, "host_crystal": {"primitive_cell_Å": ["4.9873 0.0000 0.0000", "-2.4936 4.3191 0.0000", "0.0000 0.0000 5.6746"], "supercell_matrix": [[0, 1, -2], [2, -1, 0], [-3, -2, 0]], "nearest_image_Å": 12.4, "means_over_directions_in_r²SCAN": {"optical_permittivity": 2.95, "static_permittivity": 5.92, "mean_longitudinal_optical_phonon_meV": 88}, "masses_of_one_band_and_valley_in_HSE06": {"electron": {"density_of_states": 0.41, "harmonic_mean": 0.41}, "hole": {"density_of_states": 10.0, "harmonic_mean": 4.3}}}, "notes_on_the_results": {"notes_with_values_in_HSE06_unless_they_name_another_method": ["In Mg_Ge(+1), Mg has left its site.", "The search for starts, in HSE06 or r²SCAN, met a state well under its own lowest Mg_Ge(+1), at this charge or another, in which the host had rearranged further or another defect had formed. That state wasn't taken as a start.", "In Mg_Ge(0), Mg has left its site.", "In HSE06 the carrier moves to other atoms on the way to the valence band, and the curves follow it. Its first orbital might give a lower barrier."]}, "run_times": ["HSE06 relaxation and search for lower electronic states in our DFT code, 3 runs (126 atoms): 19 to 45 s each on one H100.", "HSE06 in our DFT code: both charges' relaxations, the points of both curves, and the searches for lower electronic states (126 atoms): 152 s on one H100.", "HSE06 relaxation of the perfect supercell, and band edges in the primitive cell, in our DFT code (126 atoms): 12 s on one H100.", "HSE06 electron–phonon couplings with the band edges in our DFT code (126 atoms): 112 s on one H100.", "DD-r²SCAN in our DFT code: both charges' relaxations, the points of both curves, and the searches for lower electronic states (126 atoms): 221 s on one H100.", "DD-r²SCAN relaxation of the perfect supercell, and band edges in the primitive cell, in our DFT code (126 atoms): 15 s on one H100.", "HISS in our DFT code: both charges' relaxations, the points of both curves, and the searches for lower electronic states (126 atoms): 213 s on one H100.", "HISS relaxation of the perfect supercell, and band edges in the primitive cell, in our DFT code (126 atoms): 29 s on one H100.", "r²SCAN in our DFT code: both charges' relaxations, the points of both curves, and the searches for lower electronic states (126 atoms): 742 s on 32 vCPUs (AMD EPYC 9755).", "r²SCAN relaxation of the perfect supercell, and band edges in the primitive cell, in our DFT code (126 atoms): 13 s on 32 vCPUs (AMD EPYC)."]}